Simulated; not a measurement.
{"formula": "Y", "space_group": "P6_3/mmc", "property": "sound speeds, the Debye temperature, and rough estimates of the thermal conductivity", "method": {"name": "Christoffel's equation for sound, starting from the crystal as relaxed in PBE+D3", "program": "dft", "run_in": "PBE+D3", "by_quantity": ["Debye temperature, longitudinal speed of sound, transverse speed of sound: PBE+D3, from the elastic constants"], "in_general": "The elastic constants, from strained cells in the ground state's own method, give the speeds and the Debye temperature. Cahill's model gives the conductivity of a glass, and Slack's formula a rough one for the crystal, with no scattering calculated and the anharmonicity guessed from Poisson's ratio. In our test on 51 measured crystals, with r²SCAN's elastic constants, Slack's was typically off by a factor of 2.6, either way. The ground state's own program gives the stresses. Our own scripts fit the elastic constants to them, and apply the published formulas."}, "values": {"longitudinal_sound_speed_of_a_polycrystal_in_km/s": 4.09, "shear_sound_speed_of_a_polycrystal_in_km/s": 2.41, "Debye_mean_of_the_sound_speeds_in_km/s": 2.66, "highest_sound_speed_in_any_direction_in_km/s": 4.27, "lowest_sound_speed_in_any_direction_in_km/s": 2.36, "acoustic_impedance_of_a_polycrystal_in_MRayl": 19.2, "Debye_temperature_from_the_elastic_constants_in_K": 251, "least_lattice_thermal_conductivity_at_300_K_by_Cahill's_model_in_W/(m_K)": 0.48, "lattice_thermal_conductivity_at_300_K_by_Slack's_formula_in_W/(m_K)": null}, "structure": {"cell": {"a": 3.606, "c": 5.597}, "sites": [["Y", "2c", "1/3", "2/3", 0.25]], "relaxed_in": "PBE+D3", "starting_structure": "a measured one from the Crystallography Open Database"}, "notes_on_the_results": {"notes": ["Sound, from the elastic constants by the DFT code's PBE+D3: in a polycrystal 4.09 km/s lengthwise and 2.41 in shear, from a bulk modulus of 42.2 GPa, a shear modulus of 27.1 GPa and a density of 4.68 g/cm³. Its acoustic impedance is 19.2 MRayl.", "The three waves' speeds in km/s are 4.07, 2.38 and 2.36 along a; 4.27, 2.36 and 2.36 along c. Over all directions they range from 2.36 to 4.27.", "Debye temperature: 251 K, from a mean speed of 2.66 km/s, which is over the single crystal's directions and weights the slowest waves most.", "Cahill's model gives 0.48 W/(m K) at 300 K for the conductivity that its lattice would have as a glass, which is roughly the least that it could have.", "In PBE+D3 it is a metal, whose electrons carry and scatter heat, so Slack's estimate is left out."]}, "run_times": {"this_calculation": ["PBE+D3 relaxation in a fixed cell for the elastic constants, 2 runs (2 atoms, 7,935 k-points, 1 step): 5 s each on 4 vCPUs (AMD EPYC).", "PBE+D3 relaxation in a fixed cell for the elastic constants, 2 runs (2 atoms, 7,935 k-points, 3 steps): 12 to 14 s each on 16 vCPUs (AMD EPYC).", "Together these used 7.6 vCPU-minutes."]}}